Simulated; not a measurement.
{"formula": "Cu2HfTe2Se", "space_group": "C2/m", "property": "point defect", "of": {"defect": "N on Te's site", "site": ["Te", "4i", 0.419, 0, 0.6294]}, "method": {"name": "DD-RSH-CAM supercell at one k-point, with the atoms held where r²SCAN left them after a search in PBEsol, and corrected for its size", "program": "VASP 6.6.1, with our DFT code for the band gap and the permittivities, and pydefect 0.10.1 for the correction", "known_error": "Four deep acceptors' levels were 0.4 to 1.2 eV deeper than measured."}, "notes": ["Charges from +1 to −1 were calculated, in a supercell of 48 atoms whose images lie 10.8 Å apart. There, at one mean-value k-point, away from Γ, VASP relaxed nine defect structures with PBEsol, and then, with r²SCAN, the best at each charge that the defect held. A relaxation stops, often at its first step in the second functional, once it is predicted to gain under 4 meV more in the first or 8 meV in the second, and that gain is counted. One that runs out of steps may have up to 50 meV left. The size correction (after Kumagai and Oba) uses a static permittivity of 11 to 20 by axis. Of two sites it is on the one that is lowest at a charge of −1, by 0.76 eV in PBEsol. Its other charges were started only there, and on another site its levels may differ.", "Only the nearest neighbours are listed, so longer bonds may be left out.", "A shallow level's depth isn't the hybrid's own, since the model takes its mass and permittivity from the study in r²SCAN.", "The remaining notes are on the crystal's structure and ground state.", "r²SCAN puts Cu's and Ag's filled d levels too high, so such a compound's gap is typically 0.6 to 1.1 eV too narrow, and can close."], "caution": "Some of these results are doubtful; see the notes after them.", "structure": {"cell": {"a": 19.885, "b": 4.021, "c": 7.238, "beta": 98.39}, "sites": [["Cu", "4i", 0.0451, 0, 0.1569], ["Cu", "4i", 0.287, 0, 0.5761], ["Hf", "4i", 0.3579, 0, 0.9488], ["Te", "4i", 0.2498, 0, 0.2166], ["Te", "4i", 0.419, 0, 0.6294], ["Se", "4i", 0.083, 0, 0.854]], "relaxed_in": "r²SCAN", "starting_structure": "a calculated one from the Open Quantum Materials Database"}, "values": {"host_band_gap_eV": 0.99, "stable_charges": [0, -1], "transition_levels": [{"charges": "0/-1", "above_valence_band_eV": 0.02, "below_conduction_band_eV": 0.97, "kind": "shallow acceptor"}]}, "ground_state": {"method": "r²SCAN", "program": "our DFT code", "energy_above_hull_meV_per_atom": 14, "magnetic_order": "none"}, "notes_on_the_results": {"notes": ["VASP then ran DD-RSH-CAM on two of the defect's structures and on the perfect cell, with the atoms held. Those are the states that were stable in r²SCAN or might become so, and the hybrid hasn't tested any other charge. The valence-band top is the perfect cell's highest level, moved by r²SCAN's step from its k-point to the true top, and the gap of 1.0 eV is DD-RSH-CAM's by our DFT code. These values leave out spin–orbit coupling, which narrows the ground state's gap by 0.09 eV. DD-RSH-CAM's share of exact exchange falls from 100% at short range to 9% at long range, which is the inverse of the crystal's electronic permittivity, and is half way between at 0.4 Å. Where a band edge is made of d levels whose shell isn't full, DD-RSH-CAM's gap can be far too wide: by 1 to 3 eV in the monoxides from MnO to NiO (Liu et al., 2020, J. Phys.: Condens. Matter 32, 015502). In our tests it is 0.7 eV too wide in TiO₂, whose shell is empty, and in LiCoO₂, whose cobalt has no moment, it is 6.5 eV where HSE06 gives 4.2. In our tests DD-RSH-CAM gives Cu₂O its measured gap, but makes those of CuCl, CuBr and CuI 0.5 to 0.8 eV too wide.", "As the Fermi level rises through the gap, the defect's charge goes from 0 to −1. (0/−1) is shallow: no deeper state of its hole was found, and a hydrogen-like model with a calculated band mass of 0.35 free-electron masses binds it by roughly 0.024 eV. No positive state was found to be stable in the gap.", "Counting from the valence-band top, the study from r²SCAN's energies, in HSE06's gap of 0.9 eV, has (0/−1) shallow, about 0.024 eV from the valence-band top by a hydrogen-like model.", "At a charge of −1, it has 1 Hf at 1.92 Å and 3 Cu at 1.95 to 2.02 Å, where Te had 3 Cu at 2.58 Å and 1 Hf at 2.76 Å, and lies 0.8 Å off the site.", "In DD-RSH-CAM some of the charge is in a band at a charge of 0, so that state is left out.", "At a charge of −1, DD-RSH-CAM leaves a force of 1.3 eV/Å, net of any in the perfect cell, on an atom, so that state might gain up to some tenths of an eV by relaxing.", "These further numbers aren't settled. A state at a charge of 0 isn't counted, since some of the charge is in a band. If it is counted, then by DD-RSH-CAM's own states, at 0 and −1, (0/−1) lies 0.05 eV inside the valence band. The energy of so spread a hole depends on the cell. At its one k-point, the perfect crystal's highest filled level lies 0.33 eV below the valence-band top, and the hole gains up to 0.16 eV by exchange with itself."]}, "run_times": {"this_property": ["Our DFT code, r²SCAN DFPT permittivity and Born charges with their ground state (12 atoms, 135 k-points, 375-point k-mesh for the density and further k-points of its own for the field's response): 5.2 min on 16 vCPUs (Intel Xeon).", "Our DFT code, RPA@r²SCAN dielectric matrix at one q-point with its ground state (12 atoms, 4 k-points, 1,194 empty bands, 150 eV screening cutoff): 44 s on 16 vCPUs (AMD EPYC).", "Our DFT code, DD-RSH-CAM single point, 2 runs (12 atoms, 64 k-points): 3.2 to 3.8 min each on 16 vCPUs (AMD EPYC).", "Our DFT code, DD-RSH-CAM's screened stand-in single point with band energies (12 atoms, 64 k-points, bands at 4 k-points): 5.2 min on 16 vCPUs (AMD EPYC).", "Our DFT code, r²SCAN single point (12 atoms, 36 k-points): 14 s on 4 vCPUs (AMD EPYC).", "Our DFT code, HSE06 single point with band energies (12 atoms, 64 k-points, bands at 4 k-points): 6.8 min on 16 vCPUs (AMD EPYC).", "Our DFT code, HSE06 single point (12 atoms, 64 k-points): 3.2 min on 16 vCPUs (AMD EPYC).", "Our DFT code, r²SCAN single point with band energies (12 atoms, 80 k-points, bands at 4 k-points): 19 s on 4 vCPUs (AMD EPYC).", "Our DFT code, r²SCAN DFPT Γ-point phonons, permittivity and Born charges with their ground state (12 atoms, 135 k-points, 375-point k-mesh for the density and further k-points of its own for the field's response): 5.8 min on 16 vCPUs (AMD EPYC).", "pydefect, finite-size charge corrections, 9 runs: 2 to 3 s each on 4 vCPUs, summing to 22 s.", "Its runs, timed or not, include those on the perfect crystal, and the semilocal search for the defect's structures."]}}